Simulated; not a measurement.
{"formula": "SrSe", "space_group": "R3m", "property": "effective masses", "method": {"name": "r²SCAN+rVV10 without spin–orbit coupling or phonons, as the bare bands' conductivity masses, averaged over each edge's carriers at 300 K", "program": "The DFT code and BoltzTraP2 26.3.1", "known_error": "In our tests against HSE06 with spin–orbit coupling, r²SCAN's mean masses were 8% off for the electrons of 12 semiconductors and 13% off for the holes of nine, which were mostly too light."}, "notes": ["A carrier's mass is the harmonic mean over directions.", "The distance to the next band is the least at one k-point, among the states within 0.1 eV of the edge.", "Coordinates of k are in the reciprocal axes of the conventional cell.", "The remaining notes are on the crystal's structure and ground state.", "The gap in r²SCAN+rVV10 is typically 20 to 30% too narrow, by our tests."], "structure": {"cell": {"a": 4.324, "c": 22.713}, "sites": [["Sr", "3a", 0, 0, 0], ["Sr", "3a", 0, 0, 0.1693], ["Se", "3a", 0, 0, 0.4165], ["Se", "3a", 0, 0, 0.5859]], "relaxed_in": "r²SCAN+rVV10", "starting_structure": "a calculated one from the Alexandria database"}, "values": {"electron_mass_mₑ": 0.56, "electron_masses_by_direction_mₑ": {"in the ab plane": 0.48, "along c": 0.83}, "electron_density_of_states_mass_mₑ": 1.3, "effective_density_of_conduction_states_at_300_K_per_cm3": 3.8e+19, "conduction_bottom_at": "zone-boundary point k = (0, 0.5, 1)", "distance_to_the_next_conduction_band_eV": 1.66, "hole_mass_mₑ": 0.6, "hole_masses_by_direction_mₑ": {"in the ab plane": 2.4, "along c": 0.24}, "hole_density_of_states_mass_mₑ": 1.2, "effective_density_of_valence_states_at_300_K_per_cm3": 3.2e+19, "valence_top_at": "Γ", "distance_to_the_next_valence_band_eV": 0.18}, "ground_state": {"method": "r²SCAN+rVV10", "program": "dft", "energy_above_hull_meV_per_atom": 101, "magnetic_order": "none"}, "notes_on_the_results": {"notes": ["The remaining notes are on the crystal's structure and ground state.", "The crystal lies 101 meV per atom above another structure of this formula, a measured one (COD 9008729) in space group Fm-3m."]}, "run_times": {"this_property": ["r²SCAN+rVV10 single point with band energies, 6 runs (4 atoms, 81 k-points): from 10 s (bands at 58 k-points) to 40 s (bands at 320 k-points) on 4 vCPUs (Intel Xeon), summing to 2.6 min.", "BoltzTraP2, band interpolation and Boltzmann transport (4 atoms, 4 bands, 756 irreducible k-points): 37 s on 4 vCPUs (Intel Xeon).", "Together these used 13 vCPU-minutes."]}}